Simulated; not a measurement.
{"formula": "Y3MgAl2", "space_group": "P-3m1", "property": "plasma frequency and Fermi velocity", "method": {"name": "r²SCAN", "program": "The DFT code and BoltzTraP2 26.3.1", "known_error": "In our tests on 28 metals, its plasma frequencies missed the measured ones by 13% in the median and were mostly too high, most of all in the magnets Fe and FeSn, at 1.7 and 2.6 times the measured."}, "notes": ["BoltzTraP2 interpolated the bands from 619 irreducible k-points. The sums over the Fermi surface are at 300 K, without spin–orbit coupling. The plasma frequency is Drude's, unscreened. All electrons are taken to have one mean free path λ, which isn't calculated. Correlations that make electrons heavier are left out."], "structure": {"cell": {"a": 5.17, "c": 12.679}, "sites": [["Y", "2c", 0, 0, 0.244], ["Y", "2d", "1/3", "2/3", 0.0777], ["Y", "2d", "1/3", "2/3", 0.5826], ["Mg", "2d", "1/3", "2/3", 0.3304], ["Al", "1a", 0, 0, 0], ["Al", "1b", 0, 0, 0.5], ["Al", "2d", "1/3", "2/3", 0.8259]], "relaxed_in": "r²SCAN", "starting_structure": "a calculated one from the Alexandria database"}, "values": {"plasma_frequency_eV": 2.7, "rms_fermi_velocity_1e5_m_per_s": 3.64, "resistivity_times_mean_free_path_1e-16_ohm_m2": 26.6, "lowest_plasma_frequency_eV": 2.59, "highest_plasma_frequency_eV": 2.92, "resistivity_times_mean_free_path_along_best_axis_1e-16_ohm_m2": 24.6, "resistivity_times_mean_free_path_along_worst_axis_1e-16_ohm_m2": 27.7}, "ground_state": {"method": "r²SCAN", "program": "dft", "energy_above_hull_meV_per_atom": 9, "magnetic_order": "none"}, "notes_on_the_results": {"notes": ["The plasma frequency is 2.59 eV in the ab plane and 2.92 along c, with a root mean square of 2.70. On their own k-mesh, these sums have 0.52 states per eV and atom at the Fermi level.", "The resistivity times λ is 27.7 × 10⁻¹⁶ Ω m² in the ab plane and 24.6 along c, with a harmonic mean of 26.6."]}, "run_times": {"this_property": ["r²SCAN single point with band energies (12 atoms, 192 k-points, bands at 31 k-points): 16 s on 4 vCPUs (AMD EPYC).", "r²SCAN single point with band energies, 6 runs (12 atoms, 192 k-points): from 9 s (bands at 96 k-points) to 22 s (bands at 619 k-points) on 16 vCPUs (AMD EPYC), summing to 85 s.", "BoltzTraP2, band interpolation and Boltzmann transport, 4 runs (12 atoms): from 3 s (6 bands, 31 irreducible k-points) to 7 s (6 bands, 619 irreducible k-points) on 4 vCPUs (AMD EPYC), summing to 17 s.", "Together these used 25 vCPU-minutes."]}}